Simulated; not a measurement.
{"formula": "Na4NpSb3Te8", "space_group": "R-3m", "property": "Mössbauer parameters", "of": {"nucleus": "237Np"}, "method": {"name": "r²SCAN+rVV10", "program": "dft", "known_error": "In our tests its isomer shifts missed 6 measured ones by 6 mm/s on average, of a range of 92."}, "notes": ["The parameters are for atoms at rest. They are calculated with harder PAW data than usual. Velocities are for the γ ray of 59.54 keV. The coupling is eQVzz, for the ground level's tabulated quadrupole moment Q of +3886 mb (Stone, IAEA, INDC(NDS)-0833, 2021).", "The isomer shift is against NpAl₂, from the density at the nucleus by a straight line that is fitted to the measured shifts of 6 sites. So few sites, of which only one is in a metal, make the known error itself unsure. The one of Np(VI) was missed by 16 mm/s when it was left out of the fit. We haven't compared this nucleus's calculated couplings with measured ones.", "Spin–orbit coupling is left out, which can move the gradients at and beside Np, Sb and Te. In our tests it moved some heavy elements' by next to nothing, and Bi's in Bi₂Se₃ by over half.", "The gradients are those of the magnetic state, whose order, uneven filling of the orbitals or slight distortion can give a site a gradient or an asymmetry that the structure's symmetry forbids.", "The remaining notes are on the crystal's structure and ground state.", "A partly filled 5f shell has several states in r²SCAN, and a calculation can end in one that is up to 0.1 eV per atom above the lowest, with another gap and another ranking of the magnetic orders.", "The ground state's moments on neptunium are the spins alone, without the orbital moments that spin–orbit coupling brings. The real moments on neptunium, and their order, may be quite different, or they may vanish.", "The ground state's band edges weren't searched for again with spin–orbit coupling, so its gap with that may be too wide. The ground state's two gaps alone don't show whether spin–orbit coupling has inverted the bands.", "With moments on an open 5f shell, the gap in r²SCAN+rVV10 was typically one to two thirds of HSE06's in our tests, both without spin–orbit coupling, which may narrow them.", "With spin–orbit coupling a gap in r²SCAN+rVV10 is usually too narrow, unless the bands are inverted, so it needn't be nearer the real one than the gap without.", "r²SCAN+rVV10 can choose the wrong magnetic order, or give one to a crystal that really has none."], "structure": {"cell": {"a": 8.828, "c": 22.417}, "sites": [["Na", "3a", 0, 0, 0], ["Na", "9e", 0.5, 0, 0], ["Np", "3b", 0, 0, 0.5], ["Sb", "9d", 0.5, 0, 0.5], ["Te", "6c", 0, 0, 0.2446], ["Te", "18h", 0.1639, 0.8361, 0.0874]], "relaxed_in": "r²SCAN+rVV10", "starting_structure": "a calculated one from the Alexandria database"}, "values": {"sites": {"Np": {"isomer_shift_mm_per_s": 22, "quadrupole_coupling_mm_per_s": null}}}, "ground_state": {"method": "r²SCAN+rVV10", "program": "dft", "energy_above_hull_meV_per_atom": 7, "magnetic_order": "antiferromagnetic"}, "notes_on_the_results": {"notes": ["At Np the calculation gives a quadrupole coupling eQVzz of −3.76 mm/s, from Vzz = −1.92 along c and η = 0.03, with Vzz in 10²¹ V/m².", "No quadrupole coupling is given as a value, since the f shell may be partly filled, and this calculation can't be relied on for which of its orbitals are filled.", "No hyperfine field is given, since at Np it usually comes mostly from the 5f electrons' orbital moment, which needs spin–orbit coupling."]}, "run_times": {"this_property": ["r²SCAN+rVV10 single point with electric field gradients (32 atoms, 54 k-points, spin-polarised, 800 eV cutoff): 16 min on 32 vCPUs (Intel Xeon)."]}}